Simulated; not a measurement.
{"formula": "NaNi2RuO6", "space_group": "R3", "property": "magnetic ground state among collinear orders", "method": {"name": "r²SCAN+U (U = 2.4 eV on Ni)", "program": "dft", "known_error": "On oxides and halides with a U in our tests, it told rightly whether a magnet has a net moment or is an antiferromagnet in 158 of 184, missed measured ordered moments by 0.3 μB on average, and gave an order to 10 of 11 that really have none. Its competing phases and elements may have used any of our builds. Put on one zero, their energies agreed within 0.13 meV per atom in nine of ten, but about one magnetic run in fifty ended in another state."}, "notes": ["The moments are spins alone, and a site's is that within a sphere whose radius is about 0.4 of its atom's shortest bond. That holds only a third to three quarters of a 4d or 5d ion's spin.", "A label such as Ni1 counts that element's sites, in the structure's order."], "caution": "Some of these results are doubtful; see the notes after them.", "structure": {"cell": {"a": 5.029, "c": 14.069}, "sites": [["Na", "3a", 0, 0, 0], ["Ni", "3a", 0, 0, 0.2038], ["Ni", "3a", 0, 0, 0.7228], ["Ru", "3a", 0, 0, 0.522], ["O", "9b", -0.0014, 0.3112, 0.1246], ["O", "9b", 0.072, 0.7305, 0.2755]], "relaxed_in": "r²SCAN+U (U = 2.4 eV on Ni)", "starting_structure": "a calculated one from the Alexandria database"}, "values": {"magnetic_order": "ferrimagnetic", "kind_of_order_is_decided_in_this_method": true, "net_moment_μB_per_formula_unit": 1.0, "magnetisation_T": 0.11, "site_moments_μB": {"Ni1": -0.3, "Ni2": -1.57, "Ru": 1.48, "O1": 0.14, "O2": 0.14}, "list_of_orders": [{"order": "parallel spins (1.4 μB on Ni and 1.2 μB on Ru)", "energy_meV_per_magnetic_atom": 0}, {"order": "spins opposed in none of the Ni2–Ru pairs at 2.74 Å, none of the Ni1–Ru pairs at 2.95 Å, all of the Ni2–Ru pairs at 3.50 Å, all of the Ni1–Ni2 pairs at 3.67 Å and none at 3.82 Å (1.2 to 1.5 μB on Ni and 1.2 μB on Ru)", "energy_meV_per_magnetic_atom": 7.2}, {"order": "spins opposed in none of the Ni2–Ru pairs at 2.74 Å, 1/3 of the Ni1–Ru pairs at 2.95 Å, 2/3 of the Ni2–Ru pairs at 3.50 Å, 1/3 of the Ni1–Ni2 pairs at 3.67 Å and 1/3 at 3.82 Å (1.2 to 1.5 μB on Ni and 1.1 μB on Ru)", "energy_meV_per_magnetic_atom": 51}, {"order": "the ground state's order (spins opposed in all of the Ni2–Ru pairs at 2.74 Å, all of the Ni1–Ru pairs at 2.95 Å, all of the Ni2–Ru pairs at 3.50 Å, none of the Ni1–Ni2 pairs at 3.67 Å and none at 3.82 Å)", "energy_meV_per_magnetic_atom": 74}, {"order": "spins opposed in all of the Ni2–Ru pairs at 2.74 Å, none of the Ni1–Ru pairs at 2.95 Å, none of the Ni2–Ru pairs at 3.50 Å, none of the Ni1–Ni2 pairs at 3.67 Å and all at 3.82 Å (1.4 μB on Ni and 1.0 μB on Ru)", "energy_meV_per_magnetic_atom": 77}]}, "ground_state": {"method": "r²SCAN+U", "program": "dft", "energy_above_hull_meV_per_atom": 102}, "notes_on_the_results": {"notes": ["By their coarse meshes of k-points, the list's energies can be several meV off.", "Spins are opposed in all of the Ni2–Ru pairs at 2.82 Å and in all at 3.45 Å. The pairs that O bridges at over 140° are Ni–O–Ni at 3.91 Å (148°), all parallel.", "This is the lowest state found from 17 collinear starts. The list's distances and energies, per magnetic atom, are from rougher runs with fewer k-points, on the structure relaxed from parallel spins. With the two compared states relaxed and with the full k-points, this state lies 53 meV per magnetic atom below parallel spins. The list leaves out further states, from +72 up. In the list, the states at 0, +51 and +74 are metals. The atoms that count as magnetic here are half of the Ni and all of the Ru.", "This order ends lower than in the list, after a relaxation that strains the crystal by up to 1.1% and shifts atoms by up to 0.10 Å.", "The crystal has moments on Ru, which has no U, and in our tests on such compounds the gap in r²SCAN+U was typically a third of HSE06's.", "The ground state leaves out spin–orbit coupling, which is strong on Ru, and can change or remove the moments, and with them the order and any gap."]}}